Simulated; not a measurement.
{"formula": "Cu7V6O19", "space_group": "P-1", "property": "magnetic ground state among collinear orders", "method": {"name": "r²SCAN+U (U = 1 eV on V)", "program": "dft", "known_error": "On oxides and halides with a U in our tests, it told rightly whether a magnet has a net moment or is an antiferromagnet in 158 of 184, missed measured ordered moments by 0.3 μB on average, and gave an order to 10 of 11 that really have none. Its competing phases and elements may have used any of our builds. Put on one zero, their energies agreed within 0.13 meV per atom in nine of ten, but about one magnetic run in fifty ended in another state."}, "notes": ["The moments are spins alone, and a site's is that within a sphere whose radius is about 0.4 of its atom's shortest bond.", "A label such as Cu1 counts that element's sites, in the structure's order.", "r²SCAN binds monovalent Cu in oxides too weakly against divalent Cu and the metal, by about 0.1 eV for each Cu atom in our test against measurement. So it makes Cu₂O unstable against CuO and Cu, though the real one is stable."], "caution": "Some of these results are doubtful; see the notes after them.", "structure": {"cell": {"a": 7.716, "b": 7.744, "c": 12.142, "alpha": 92.61, "beta": 92.71, "gamma": 111.29}, "sites": [["Cu", "1a", 0, 0, 0], ["Cu", "1h", 0.5, 0.5, 0.5], ["Cu", "2i", 0.035, 0.3616, 0.8362], ["Cu", "2i", 0.0774, 0.2804, 0.5888], ["Cu", "2i", 0.2384, 0.7638, 0.5635], ["Cu", "2i", 0.2434, 0.7332, 0.9344], ["Cu", "2i", 0.4211, 0.229, 0.9084], ["Cu", "2i", 0.4632, 0.1568, 0.666], ["V", "2i", 0.045, 0.9375, 0.7576], ["V", "2i", 0.1782, 0.4602, 0.3431], ["V", "2i", 0.2201, 0.3811, 0.0963], ["V", "2i", 0.2901, 0.1089, 0.4033], ["V", "2i", 0.3257, 0.0262, 0.1576], ["V", "2i", 0.446, 0.5818, 0.7402], ["O", "2i", 0.0363, 0.8131, 0.8932], ["O", "2i", 0.0445, 0.9757, 0.3689], ["O", "2i", 0.0545, 0.7406, 0.6727], ["O", "2i", 0.0665, 0.9104, 0.1593], ["O", "2i", 0.1269, 0.6164, 0.4225], ["O", "2i", 0.1448, 0.5224, 0.2039], ["O", "2i", 0.1757, 0.4711, 0.9795], ["O", "2i", 0.2238, 0.4327, 0.7242], ["O", "2i", 0.2412, 0.321, 0.4656], ["O", "2i", 0.2535, 0.2447, 0.2503], ["O", "2i", 0.264, 0.1697, 0.0345], ["O", "2i", 0.2687, 0.0817, 0.7737], ["O", "2i", 0.3296, 0.0263, 0.5233], ["O", "2i", 0.3619, 0.9648, 0.2975], ["O", "2i", 0.3745, 0.8708, 0.0767], ["O", "2i", 0.4395, 0.7725, 0.8303], ["O", "2i", 0.4441, 0.5759, 0.3502], ["O", "2i", 0.4571, 0.7072, 0.6125], ["O", "2i", 0.4619, 0.5152, 0.1348]], "relaxed_in": "r²SCAN+U (U = 1 eV on V)", "starting_structure": "a calculated one from the Open Quantum Materials Database"}, "values": {"magnetic_order": "ferrimagnetic", "kind_of_order_is_decided_in_this_method": false, "net_moment_μB_per_formula_unit": 0.0, "site_moments_μB": {"Cu1": 0.59, "Cu2": -0.59, "O11": 0.07, "O9": -0.07, "O17": -0.07, "O1": 0.07}, "list_of_orders": [{"order": "parallel spins", "energy_meV_per_magnetic_atom": 0}, {"order": "spins opposed in none of the Cu–Cu pairs at 7.16 Å and 1/3 at 7.74 Å", "energy_meV_per_magnetic_atom": 4.6}, {"order": "spins opposed in none of the Cu–Cu pairs at 7.16 Å and 2/3 at 7.74 Å", "energy_meV_per_magnetic_atom": 9.2}, {"order": "the ground state's order (spins opposed in all of the Cu–Cu pairs at 7.16 Å and 1/3 at 7.74 Å)", "energy_meV_per_magnetic_atom": 57}]}, "ground_state": {"method": "r²SCAN+U", "program": "dft", "energy_above_hull_meV_per_atom": 6}, "notes_on_the_results": {"notes": ["By their coarse meshes of k-points, the list's energies can be several meV off.", "The crystal's relaxation began in space group R-3 with 32 atoms in the primitive cell, and didn't keep that symmetry.", "The magnetic order is undecided, since the states that were compared may fill their orbitals differently. The values are for the one that ends lowest. Its opposed Cu moments are equal, as in an antiferromagnet, and it counts as ferrimagnetic only because no symmetry relates their sites. Spins are opposed in all of the Cu1–Cu2 pairs at 7.18 Å and in none of the Cu1–Cu1 pairs at 7.72 Å.", "This is the lowest state found from 18 collinear starts. The list's distances and energies, per magnetic atom, are from rougher runs with fewer k-points, on the structure relaxed from parallel spins. With the two compared states relaxed and with the full k-points, this state lies 48 meV per magnetic atom below parallel spins. The list leaves out further states, from +91 up. In the list, the states at 0, +4.6 and +9.2 are metals. The atoms that count as magnetic here are 1/7 of the Cu.", "This order ends lower than in the list, after a relaxation that shifts atoms by up to 0.13 Å.", "The starting structure's symmetry leaves electrons in a partly filled degenerate level, which this order's lower symmetry splits. Parallel spins weren't found with it split alike, so the difference between the two isn't a coupling of spins alone.", "The spins lie far apart for so large a coupling. So the final difference probably comes from a distortion or a state that only one of the orders reached.", "The crystal has moments on Cu, which has no U, and in our tests on such compounds the gap in r²SCAN+U was typically a third of HSE06's."]}}